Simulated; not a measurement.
{"formula": "CaLa3", "space_group": "R-3m", "property": "altermagnetism and spin splitting", "method": {"name": "r²SCAN", "program": "dft", "known_error": "Its classing of a given order agreed with a second analysis for all 137 antiferromagnets in our tests, so it is as sure as the calculated order and structure."}, "notes": ["In the calculated order, spins are parallel out to 11.39 Å, and opposed in all of the La1–La1 pairs at 12.78 Å and in none at 13.15 Å. An element's sites are numbered as they come in the structure. The real crystal's pattern can be another."], "caution": "The crystal's structure or ground state is in some doubt; see the notes after the results.", "structure": {"cell": {"a": 3.797, "c": 37.762}, "sites": [["Ca", "3a", 0, 0, 0], ["La", "3b", 0, 0, 0.5], ["La", "6c", 0, 0, 0.2467]], "relaxed_in": "r²SCAN", "starting_structure": "a calculated one from the Alexandria database"}, "values": {"is_altermagnet": false, "largest_spin_moment_within_a_sphere_μB": 0.16}, "ground_state": {"method": "r²SCAN", "program": "dft", "energy_above_hull_meV_per_atom": 26, "magnetic_order": "antiferromagnetic"}, "notes_on_the_results": {"notes": ["It isn't an altermagnet, since a translation takes one spin's atoms to the other's, which makes the two spins' bands the same at every k-point. None of the orders that were searched is one.", "The remaining notes are on the crystal's structure and ground state.", "Only some starts reach its moments, and DFT often gives such a metal moments that the real one lacks, so this one's may not be real."]}}